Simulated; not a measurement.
{"formula": "Cs3BiO3", "space_group": "P2_13", "property": "band gap", "method": {"name": "HSE06, without phonons or spin–orbit coupling, but for the values that name the coupling", "program": "dft"}, "notes": ["The change that spin–orbit coupling makes to the gap is from HSE06 made self-consistent with it."], "caution": "The crystal's structure or ground state is in some doubt; see the notes after the results.", "structure": {"cell": {"a": 9.126}, "sites": [["Cs", "4a", 0.0289, 0.0289, 0.0289], ["Cs", "4a", 0.532, 0.532, 0.532], ["Cs", "4a", 0.7716, 0.7716, 0.7716], ["Bi", "4a", 0.2607, 0.2607, 0.2607], ["O", "12b", 0.0385, 0.255, 0.2979]], "relaxed_in": "r²SCAN+rVV10", "starting_structure": "a calculated one from the Materials Project"}, "values": {"band_gap_eV": 4.29, "gap_type": "indirect", "valence_top_at": "R", "conduction_bottom_at": "M", "least_direct_gap_eV": 4.33, "least_direct_gap_at": "M", "band_gap_with_spin_orbit_eV": 4.22, "gap_type_with_spin_orbit": "direct, or nearly so", "least_direct_gap_with_spin_orbit_eV": 4.22}, "ground_state": {"method": "r²SCAN+rVV10", "program": "dft", "energy_above_hull_meV_per_atom": 0, "band_gap_eV": 3.56, "band_gap_with_spin_orbit_eV": 3.5, "magnetic_order": "none"}, "notes_on_the_results": {"notes": ["The remaining notes are on the crystal's structure and ground state.", "Learned potentials relaxed some other structures of this formula and put them higher, and DFT didn't calculate them, so one may still be lower."], "on_the_method": {"known_error": "In our tests on crystals other than halides to which it gave 4 to 6 eV, HSE06 missed 14 measured band gaps by 0.4 eV on average, nearly always too narrow, and 28 edges of absorption by as much, either way."}}, "run_times": {"this_property": ["HSE06 single point with band energies (28 atoms, 2×2×2 k-mesh, bands at 1 k-point): 40 s on 16 vCPUs (AMD EPYC).", "HSE06 single point (28 atoms, 2×2×2 k-mesh): 18 s on 16 vCPUs (AMD EPYC).", "HSE06+SOC single point (28 atoms, 2×2×2 k-mesh): 56 s on 32 vCPUs (AMD EPYC).", "Together these used 45 vCPU-minutes."]}}